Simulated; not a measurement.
{"formula": "RbKCrO3", "space_group": "P-1", "property": "magnetic ordering temperature, exchange couplings and magnons", "method": {"name": "r²SCAN+U (U = 1 eV on Cr) fit to collinear orders' energies, with a classical Monte Carlo", "program": "The DFT code and UppASD 6.0.2", "known_error": "On oxides and fluorides with a U it was mostly too low, and came within a quarter of the measured ordering temperature for 7 of 9 in our first test but only 1 of 11 in a second, where it gave 0.1 to 2 times the measured one, and it was far too high for a ferromagnetic iodide."}, "notes": ["These values belong to the calculated collinear order, which may well not be the real one, and another order would have others.", "The couplings are from the energies of collinear orders, with the relaxed crystal held. 16 runs were made, in cells of up to 24 atoms. The k-meshes have 30 to 60 points.", "The Curie–Weiss temperature is much rougher than an ordering temperature, and can have the wrong sign where couplings compete.", "A coupling's neighbours are the number of such pairs that an atom of its first site has, on average.", "With the same couplings, quantum spins S would have mean-field and Curie–Weiss temperatures (S + 1)/S times as large as these classical ones.", "With a U the couplings and magnons may still be too strong. Classical spins order too low, which can hide that in the temperature.", "The remaining notes are on the crystal's structure and ground state.", "In our tests on oxides, the gap in r²SCAN with a U missed measured ones by 0.5 eV on average, and was about as often too wide as too narrow.", "r²SCAN+U can choose the wrong magnetic order, or give one to a crystal that really has none."], "caution": "Some of these results are doubtful; see the notes after them.", "structure": {"cell": {"a": 5.434, "b": 6.123, "c": 6.291, "alpha": 69.55, "beta": 85.44, "gamma": 81.8}, "sites": [["Rb", "2i", 0.2332, 0.2044, 0.4869], ["K", "2i", 0.2887, 0.5281, 0.81], ["Cr", "2i", 0.2524, 0.9362, 0.0818], ["O", "2i", 0.0181, 0.1878, 0.027], ["O", "2i", 0.2707, 0.7299, 0.3557], ["O", "2i", 0.481, 0.881, 0.8772]], "relaxed_in": "r²SCAN+U (U = 1 eV on Cr)", "starting_structure": "a calculated one from the Open Quantum Materials Database"}, "values": {"curie_temperature_K": null, "mean_field_temperature_K": 128, "curie_weiss_temperature_K": 128, "model_keeps_the_order": true, "magnon_bandwidth_meV": 66, "mean_spins_with_what_they_induce_μB": {"Cr": 2.0}, "chief_couplings": [{"pair": "Cr–Cr", "distance_Å": 2.91, "neighbours": 1, "J_meV": 17.2}, {"pair": "Cr–Cr", "distance_Å": 2.91, "neighbours": 1, "J_meV": 16.1}, {"pair": "Cr–Cr", "distance_Å": 5.43, "neighbours": 2, "J_meV": -0.06}]}, "ground_state": {"method": "r²SCAN+U", "program": "dft", "energy_above_hull_meV_per_atom": 19, "magnetic_order": "ferromagnetic", "kind_of_order_is_decided_in_this_method": false}, "notes_on_the_results": {"notes": ["They are fitted to E = −Σ J e·e over pairs of unit vectors, so a positive J favours parallel spins. There are 7 couplings, out to 6.3 Å, which take in those of longer bonds. Of the couplings, 4 are too small to tell from none, and taken as none. The fit misses the energies by 0.06 meV per spin, where those energies span 33 meV per spin.", "All of one atom's couplings add up to: Cr +33.1 meV.", "In the model this order is stable against every small turn, so no spiral, canting or other order lies lower.", "In a classical Monte Carlo (UppASD) it orders at 3.8 K, against 128 K in mean field. Its couplings of over a twentieth of the strongest join the spins only into chains. The Monte Carlo's figure then rests on what little holds the order together, and on the shape of the sample that was simulated, so it isn't given as a value. Whether and where the real crystal orders would also depend on quantum fluctuations and on the anisotropy, which is left out.", "The magnons are from linear spin-wave theory without anisotropy, and some spins twist almost freely, at least in one direction, so no stiffness is given for the long waves.", "The remaining notes are on the crystal's structure and ground state.", "The magnetic order is undecided, since the lowest states are too close to rank with confidence.", "The gap depends on the order: in r²SCAN+U and on the same k-points, another state, with opposed spins and no net moment, has a gap that is 0.05 eV wider."]}, "run_times": {"this_property": ["r²SCAN+U single point, 2 runs (12 atoms, 60 k-points, spin-polarised): 24 to 45 s each on 4 vCPUs (Intel Xeon).", "r²SCAN+U single point, 14 runs (24 atoms, spin-polarised): from 8 s (30 k-points) to 26 s (36 k-points) on 16 vCPUs, summing to 3.8 min.", "UppASD, classical Heisenberg Monte Carlo temperature scan with the model's ground state and spin waves (2 spins and 4 couplings per cell, supercells of some thousands of spins): 26 s on 16 vCPUs (Intel Xeon).", "Together these used 72 vCPU-minutes."]}}